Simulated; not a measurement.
{"formula": "Ti4Nb4Al", "space_group": "Fmmm", "property": "altermagnetism and spin splitting", "method": {"name": "r²SCAN", "program": "dft", "known_error": "Its classing of a given order agreed with a second analysis for all 137 antiferromagnets in our tests, so it is as sure as the calculated order and structure."}, "notes": ["The remaining notes are on the crystal's structure and ground state.", "r²SCAN can give a metal moments that are too large, or that the real one lacks, and can choose the wrong order."], "structure": {"cell": {"a": 4.585, "b": 9.699, "c": 14.239}, "sites": [["Ti", "8h", 0, 0.3293, 0], ["Ti", "8i", 0, 0, 0.3302], ["Nb", "16m", 0, 0.1686, 0.1652], ["Al", "4a", 0, 0, 0]], "relaxed_in": "r²SCAN", "starting_structure": "a calculated one from the Alexandria database"}, "values": {"is_altermagnet": false, "largest_spin_moment_within_a_sphere_μB": 0.91}, "ground_state": {"method": "r²SCAN", "program": "dft", "energy_above_hull_meV_per_atom": 84, "magnetic_order": "antiferromagnetic"}, "notes_on_the_results": {"notes": ["In the calculated order, spins are parallel out to 2.93 Å, and opposed in all of the Ti2–Ti2 pairs at 3.24 Å and in none of the Ti1–Ti1 pairs at 3.31 Å. An element's sites are numbered as they come in the structure. The real crystal's pattern can be another.", "It isn't an altermagnet, since a translation takes one spin's atoms to the other's, which makes the two spins' bands the same at every k-point. None of the orders that were searched is one."]}}